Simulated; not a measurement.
{"formula": "K2AgSb3O9", "space_group": "Pn-3", "property": "point defect", "of": {"defect": "W on Sb's site"}, "method": {"name": "r²SCAN supercell at one k-point, searched from several starting structures in PBEsol, relaxed in VASP, given its energies by single points in our DFT code, corrected for its size, and set against HSE06's band edges", "program": "VASP 6.6.1 for the supercells' structures, with our DFT code for their energies, our DFT code for the band edges and the permittivity, and pydefect 0.10.1 for the correction", "known_error": "Twenty donors' levels were 0.15 eV from measured ones on average, but the seven deeper than 0.1 eV were 0.4 off and the worst 1.4; formation energies were 0.5 eV off for Schottky and Frenkel pairs, nearly all in halides, and a like calculation of neutral oxygen vacancies was 0.8 eV off. All those tests but the oxygen vacancies' had VASP's energies for the supercells, and not our DFT code's. The cells weren't relaxed again in our DFT code, which would usually change the energies only slightly. A capture's relaxation and emission peak are more sensitive to that."}, "notes": ["Charges from +1 to −1 were calculated, in a supercell of 60 atoms whose images lie 9.5 Å apart. There, at one mean-value k-point, away from Γ, VASP relaxed eleven defect structures with PBEsol, and then, with r²SCAN, the best at each charge that the defect held. A relaxation stops, often at its first step in the second functional, once it is predicted to gain under 4 meV more in the first or 8 meV in the second, and that gain is counted. One that runs out of steps may have up to 50 meV left. The size correction (after Kumagai and Oba) uses a static permittivity of 9.4.", "Spin–orbit coupling is left out, though it is strong in the 5d shell of W, so any level or spin that involves that shell is less sure.", "The remaining notes are on the crystal's structure and ground state.", "r²SCAN puts Cu's and Ag's filled d levels too high, so such a compound's gap is typically 0.8 to 1.5 eV too narrow, and can close.", "With spin–orbit coupling a gap in r²SCAN is usually too narrow, so it needn't be nearer the real one than the gap without."], "caution": "Some of these results are doubtful; see the notes after them.", "values": {"host_band_gap_eV": 2.92, "stable_charges": [1, 0], "further_charges_may_be_stable": true, "transition_levels": [{"charges": "+1/0", "above_valence_band_eV": 2.32, "below_conduction_band_eV": 0.59, "kind": "electron localised at the defect"}], "formation_energy_with_fermi_level_at_valence_band_top_eV": {"+1": -0.68, "0": 1.64}, "formation_energy_with_fermi_level_in_mid_gap_eV": 0.78, "growth_for_these_energies": {"favours_the_defect": "most", "chemical_potentials_from_elements_at_0_K_eV": {"W": null, "Sb": null}, "in_equilibrium_with": null}, "unpaired_electrons": {"+1": 0, "0": 1}, "capture_of_a_carrier": {"charge_before": 0, "captures": "hole", "zero_phonon_line_eV": 2.32, "relaxation_energy_eV": 0.75, "mean_phonon_energy_meV": 82, "huang_rhys_factor": 9.1, "classical_barrier_to_nonradiative_capture_eV": 0.83, "emission_peak_if_radiative_eV": 1.57, "emission_width_at_300_K_eV": 0.61}}, "structure": {"origin_choice": 2, "cell": {"a": 9.528}, "sites": [["K", "8e", 0.3976, 0.3976, 0.3976], ["Ag", "4b", 0, 0, 0], ["Sb", "12g", 0.0912, 0.75, 0.25], ["O", "12f", 0.612, 0.25, 0.25], ["O", "24h", 0.0393, 0.0897, 0.7506]], "relaxed_in": "r²SCAN", "starting_structure": "a guess, made by putting other elements into another crystal's structure, and relaxing or resizing it with learned potentials"}, "ground_state": {"method": "r²SCAN", "program": "our DFT code", "energy_above_hull_meV_per_atom": 0, "magnetic_order": "none"}, "notes_on_the_results": {"notes": ["Aligned by the mean electrostatic potential, HSE06's valence-band top lies 0.93 eV below r²SCAN's, and its conduction-band bottom 0.31 eV above r²SCAN's, whose gap is 1.67 eV with the supercell's settings. These values leave out spin–orbit coupling, which narrows the ground state's gap by 0.10 eV. Unless it is said below, a deep level stays put while those edges move, so its depth changes by that edge's shift.", "The formation energies and levels are from single points in our DFT code with r²SCAN, at the same k-point, on the structures that VASP relaxed: the perfect cell's and the defect's at charges of +1, 0 and −1, and also as the trapped electron distorts it. The elements' energies are our DFT code's too, as the chemical potentials are. The structures, the spins, the orbitals that decide which states count and the relaxation that follows a capture are VASP's. So are r²SCAN's own gap and band edges above, and the energy by which the perfect crystal traps a carrier, which therefore compares only roughly with the energies here.", "At the level (+1/0) the electron is localised on a single W (one with 6 O neighbours). Its energy is taken from the orbital that it fills, in the distorted cell with that orbital empty, since r²SCAN would spread it out, and moves with the conduction-band bottom from r²SCAN to HSE06. It isn't known whether the defect can turn negative, since no starting structure put a second electron into the first one's distortion.", "At a charge of +1, it has 6 O at 1.88 to 1.96 Å, where Sb had 6 O at 1.97 to 2.01 Å. At a charge of 0 the defect has the localised electron. 65% of its orbital is on one W. The W's 6 bonds to O, of 1.88 to 1.96 Å, lengthen by between 0.00 and 0.09 Å.", "At a charge of 0 the defect can capture a hole from the valence-band top, which frees 2.32 eV. The atoms then move, by 1.7 amu^½ Å in mass-weighted distance, and give 0.75 eV to phonons, so the emission peaks at 1.57 eV. Of that relaxation, 0.36 eV is the correction for the cell's size, mostly for the ions' polarisation beyond it. The motion and its forces are only those within the cell. By the forces that set off that motion, the phonons' mean energy is 82 meV, and so the Huang–Rhys factor is 9.1. That makes the band 0.58 eV wide at half its height in the cold, and 0.61 eV at 300 K. The two states' parabolas cross 0.83 eV up, which is the classical barrier to capture without light. Any error in HSE06's gap passes into these energies. Stiff modes rule the phonons' mean energy, so the Huang–Rhys factor is a lower bound. This isn't the light of a transition within W's own d or f shells, which wasn't calculated. The hole is taken from its band's edge, though by this method it first traps itself in this crystal, by 0.88 eV, which would lower the zero-phonon line by as much. In our tests in GaN, this method's emission peaks were 0.15 to 0.9 eV too low.", "Where W has a partly filled d or f shell, its levels are less sure, since r²SCAN misplaces such a shell. At a charge of −1 the extra electrons spread widely from each of the search's usual starting structures that settled in PBEsol, whose conduction band lies too low. So four distorted starting structures were relaxed again at a k-point where that band lies 1.23 eV higher. None gave a settled structure with those electrons localised in the gap. A DX centre isn't ruled out.", "O₂ is taken as no richer than at 1000 K and 1 bar, and all else is at 0 K. With the Fermi level less than 0.68 eV above the valence-band top its energy is below zero, so it would form until it had pushed the Fermi level back.", "Only the nearest neighbours are listed, so longer bonds may be left out. HSE06 often makes so wide a gap too narrow, by a few tenths of an eV or, in the widest, by over 2 eV, so levels may lie further from one edge or both than is given, and one just inside the true gap may be missed. The edges' error also passes into the formation energies of charged states, and of those with a shallow or localised carrier.", "A further or more stable competing phase may rule out the chemical potentials that this study found for its formation energies, so those potentials aren't given. The formation energies themselves would hardly change.", "The remaining notes are on the crystal's structure and ground state.", "The ground state's band edges weren't searched for again with spin–orbit coupling, so its gap with that may be too wide."]}, "run_times": {"this_property": ["Our DFT code, r²SCAN single point (60 atoms, 3×3×3 k-mesh): 11 s on 16 vCPUs (Intel Xeon).", "Our DFT code, HSE06 single point (60 atoms, 2×2×2 k-mesh): 3.0 min on 32 vCPUs (Intel Xeon).", "Our DFT code, r²SCAN single point with band energies (60 atoms, 3×3×3 k-mesh, bands at 4 k-points): 13 s on 16 vCPUs (Intel Xeon).", "Our DFT code, r²SCAN DFPT Γ-point phonons, permittivity and Born charges with their ground state (60 atoms, 3×3×3 k-mesh, further k-points of its own for the field's response): 6.6 min on 16 vCPUs (Intel Xeon).", "pydefect, finite-size charge corrections, 19 runs: 2 to 4 s each on 4 vCPUs, summing to 45 s.", "Our DFT code, r²SCAN single point, 5 runs (60 atoms, 1 k-point): from 13 s to 1.7 min (spin-polarised) on 4 vCPUs (Intel Xeon), summing to 3.2 min.", "Our DFT code, r²SCAN single point with band energies (60 atoms, 3×3×3 k-mesh, bands at 11 k-points): 68 s on 4 vCPUs (Intel Xeon).", "Its runs, timed or not, include those on the perfect crystal, and any on an element, but not those behind its hull of competing phases."]}}